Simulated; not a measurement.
{"fragment": "Al(N(CH3)2)I2", "formula": "AlC2H6NI2", "face": "θ-CuAl₂(101)", "about": "Part of a network of reactions for the thermal atomic layer deposition of CuAl2 on itself. The slab was cut from the crystal at rev-vdW-DF2's lattice (a = 6.044, c = 4.870 Å), and is 6.3 Å thick, with its lowest 42% of atoms held and Al and Cu outermost. In rev-vdW-DF2 its surface energy is 20% above that of the lowest face that was tried, (001), at chemical potentials midway between those of the film's equilibria with its two neighbouring solids. In rev-vdW-DF2's tests of this slab with Cl, CO and an adatom, a finer k-mesh than the energies' moved an energy of adsorption by up to 0.03 eV (2.5%), a wider cell (where the site was the same) by 0.01 eV (1.1%), and more held layers by 0.11 eV (10.4%), where the percentages are of those energies' mean size. By rev-vdW-DF2's static energies this ending would take up more Al even at the film's Al-poor limit, so a lone fragment here binds to a face that would probably be partly covered. The film is taken to be this form of the crystal, though it may grow in another, or be amorphous.", "method": "Plane-wave PAW DFT. rev-vdW-DF2 made the structures and vibrations, from starts that learned potentials proposed, and r²SCAN+rVV10, optB88-vdW and RPBE are single points on those structures. optB88-vdW is close kin to rev-vdW-DF2, so their agreement shows little, and RPBE has no dispersion, so it binds large fragments too weakly. A star marks what is adsorbed. Each fragment is alone in its cell on a clean face, where a film that grows is crowded and rough. Energies are electronic, with no zero-point energy unless they say so. The slab is Al48Cu24, with its lowest 30 atoms held, in a cell of 1.41 nm² by 22.5 Å, with a dipole correction. Its k-mesh is 2×2 shifted for structures and 3×3 shifted for energies, which are extrapolated from a Gaussian smearing of 0.2 eV. Each energy had a search for lower electronic states. rev-vdW-DF2's also tested for a magnet, and the other methods have spin only where it found one. Free molecules and solids were relaxed in rev-vdW-DF2 too, in cells and meshes of their own, and each method has one cutoff for them and the slab. Atoms count as bonded within 1.22 times the sum of their covalent radii plus 0.1 Å, and hollows of different stacking aren't told apart. Wavenumbers are with the slab held still, so by the reduced mass the stretch of a bond to one of its atoms is too low, by up to about half where that atom is much the lighter.", "search": "The learned potential PET-MAD relaxed 112 starts, which were made by docking it at random sites. It then tried 96 changes to the lowest. Another learned potential relaxed 144 more starts. DFT relaxed 5 of the proposed structures.", "known_errors": ["Against 9 binding energies of H, O and small molecules on Ru, Rh and Ir, derived from measurements, the mean absolute error was 0.33 eV (29% of the mean size) in rev-vdW-DF2, 0.49 (43%) in r²SCAN+rVV10, 0.33 (29%) in optB88-vdW and 0.29 (25%) in RPBE. In rev-vdW-DF2, all of them were too strong. RPBE's error is mostly that of NH₃ and two alkanes, which it binds too weakly or not at all. In rev-vdW-DF2, 7 differences between them of over 0.2 eV (0.61 on average) were 25% off, and 100% had the right sign. So rev-vdW-DF2 missed our pass mark (0.2 eV and 25%, with differences under 50% off and 85% right in sign). Trends between faces are barely tested. No measured case had a halogen, a precursor or a large ligand, or was on Mo or a compound.", "In all 26 whole reactions that were checked against tabulated enthalpies (of metal halides, carbonyls and RuO₄), all four methods put the way from the gaseous precursor to the film too far uphill, by a mean 1.6 to 1.9 eV a molecule (47% to 57% of the mean size). Their spread doesn't show this error, and how it's shared among the steps is unknown.", "A random 75 early fragments were searched again, about three times as hard and from another seed. In rev-vdW-DF2 that found a state over 0.1 eV lower (3% of a mean formation energy) in 6 of them, by at most 0.8 eV. The larger ones among them had had about 50 to 65 starts on PET-MAD, where later ones have 112."], "first_starts_that_became_something_else_on_PET-MAD": {"Al(N(CH3)2)I* + I*": 21, "Al(N(CH3)2)* + 2 I*": 4}, "adsorption_energy_eV": {"reaction": "Al(N(CH3)2)I2(g) → Al(N(CH3)2)I2*", "rev-vdW-DF2": -2.31, "r²SCAN+rVV10": -2.58, "optB88-vdW": -2.38, "RPBE": -0.95, "range": "1.63 eV, 79% of their mean size (0.27 eV without RPBE)", "signs": "agree"}, "formation_energy_eV": {"reaction": "Al(solid) + 2 CH4(g) + NH3(g) + 2 HI(g) → Al(N(CH3)2)I2* + 3.5 H2(g)", "rev-vdW-DF2": -2.63, "r²SCAN+rVV10": -2.75, "optB88-vdW": -2.97, "RPBE": -0.75, "range": "2.22 eV, 98% of their mean size (0.34 eV without RPBE)", "signs": "agree"}, "desorption": {"about": "Whole, by detailed balance with an ideal gas, assuming that every collision sticks with no barrier, on 15 sites a nm². It may react sooner. The adsorbate's atoms vibrate harmonically on a rigid slab, with imaginary modes and those under 50 cm⁻¹ raised to that, which understates the entropy of what is loosely bound.", "°C": [200, 300, 400], "rev-vdW-DF2_zero_point_change_on_adsorbing_eV": 0.02, "free_energy_of_adsorption_at_10_Pa_eV": {"rev-vdW-DF2": [-0.84, -0.54, -0.25], "r²SCAN+rVV10": [-1.11, -0.81, -0.52], "optB88-vdW": [-0.91, -0.62, -0.33], "RPBE": [0.52, 0.81, 1.1]}, "log10_rate_constant_per_s": {"rev-vdW-DF2": [-5.3, -1.2, 1.7], "r²SCAN+rVV10": [-8.1, -3.5, -0.3], "optB88-vdW": [-6.1, -1.8, 1.1], "RPBE": [9.2, 10.8, 11.8], "range": [17.3, 14.3, 12.1], "range_without_RPBE": [2.8, 2.3, 2.0]}}, "in_rev-vdW-DF2": {"bonded": "Al to 1 Al and 1 Cu; N to 1 Al", "bonds_to_the_slab_Å": {"Al1–Cu(s)": [2.38], "Al1–Al(s)": [2.86], "N6–Al(s)": [1.98]}, "own_bonds_Å": {"Al1–N6": 2.01, "C2–N6": 1.49, "N6–C7": 1.49, "Al1–I11": 2.6, "Al1–I12": 2.56}, "bader_charge_e": -0.26, "bader_charges_e": {"Al1": 2.02, "C2": 0.27, "N6": -1.51, "C7": 0.28, "I11": -0.7, "I12": -0.72}, "work_function_eV": {"clean": 4.6, "with_it": 4.7}, "d_band_centre_of_the_bonded_atoms_when_clean_eV": -3.3, "largest_move_of_a_slab_atom_Å": 0.11, "wavenumbers_cm-1": "10 25 28 43 44 86 91 149 175 194 217 253 271 307 326 347 454 479 870 1009 1073 1085 1138 1204 1387 1412 1416 1433 1434 1449 2905 2906 2972 2975 2994 3011", "poses_and_their_eV_above_it_on_the_structures_mesh": [["Al to 1 Al and 1 Cu; N to 1 Al", 0.0], ["Al to 1 Al and 1 Cu; N to 1 Al; I to 1 Al", 0.09]], "structure_Å": "Al1 0.00 0.00 1.93; C2 2.73 -0.97 2.42; H3 3.03 -0.06 1.89; H4 3.49 -1.75 2.24; H5 2.69 -0.75 3.50; N6 1.40 -1.44 1.93; C7 1.05 -2.70 2.63; H8 0.96 -2.53 3.72; H9 1.83 -3.46 2.45; H10 0.09 -3.09 2.27; I11 -2.23 -0.97 2.85; I12 0.77 2.00 3.32; Cu(s) -0.23 0.28 -0.42; Al(s) 1.36 -1.56 -0.04"}, "run_times": ["a search for a fragment's poses with the learned potential PET-MAD (84 atoms): 675 s on 16 vCPUs (Intel Xeon).", "relaxations with a learned potential, and not DFT (84 atoms): 37 s on one shared H100.", "rev-vdW-DF2 relaxation of a slab, 6 runs (72 to 84 atoms): 53 to 438 s each on 16 vCPUs (AMD EPYC, Intel Xeon).", "rev-vdW-DF2 single point on a slab, with a search for lower electronic states, 4 runs (72 to 84 atoms): 18 to 802 s each on 16 vCPUs (AMD EPYC, Intel Xeon).", "r²SCAN+rVV10 single point on a slab, with a search for lower electronic states, 2 runs (72 to 84 atoms): 133 to 152 s each on 16 vCPUs (AMD EPYC, Intel Xeon).", "optB88-vdW single point on a slab, with a search for lower electronic states, 2 runs (72 to 84 atoms): 28 to 62 s each on 16 vCPUs (AMD EPYC).", "RPBE single point on a slab, with a search for lower electronic states, 2 runs (72 to 84 atoms): 21 to 34 s each on 16 vCPUs (AMD EPYC).", "rev-vdW-DF2 force constants of an adsorbate by finite differences in the DFT code, 2 runs (84 atoms): 381 to 768 s each on 16 vCPUs (AMD EPYC, Intel Xeon)."]}